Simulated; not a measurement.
{"formula": "Rh6Ga5Al", "space_group": "Immm", "property": "optical response and colour of a metal", "method": {"name": "r²SCAN", "program": "dft", "known_error": "In our tests on 21 metals, its reflectance near 633 nm missed the measured one by 4 percentage points in the median, but by 19 to 28 in copper, TiN and AuAl₂, and in an earlier test by 38 in VN."}, "notes": ["The spectrum is that of independent particles, without local fields or spin–orbit coupling. The free electrons' damping isn't calculated, but taken as 0.1 eV. The transitions between bands are smeared by 0.1 eV, and their lifetimes, which would smooth peaks and dips, are left out.", "A reflectance is a flat surface's at normal incidence, and the colour is that of its mirror reflection in daylight. They and ε are means over polarisations. The film is free-standing and has that mean ε, and the sunlight is AM1.5G. The sphere is far smaller than the wavelength, and a value for a range is a mean over photon energy. The dip is the lowest clear local minimum from 390 to 750 nm, and its place is only rough.", "The lowest plasmon is taken as the first energy at which ε₁ rises through zero with an ε₂ under 2, or under 5 if that zero is sharp. The strongest peak of energy loss can lie far higher. Over 8 eV ε₁ often grazes zero, so the plasmon can be many eV wide, and another zero could have counted. Its energy hasn't been tested against measurement."], "values": {"unscreened_plasma_energy_of_free_electrons_eV": 5.01, "least_unscreened_plasma_energy_over_polarisations_eV": 4.95, "polarisation_of_plasmon_and_onset": "none, as they are those of the mean ε", "lowest_plasmon_eV": 19.44, "interband_onset_eV": null, "reflectance_percent": {"450 nm": 47, "550 nm": 44, "633 nm": 42, "650 nm": 42}, "permittivity_at_633_nm": {"ε1": 4.2, "ε2": 13}, "dip_in_reflectance": {"wavelength_nm": 620, "reflectance_percent": 41}, "interband_ε2": {"0.5 eV": 11, "0.75 eV": 18, "1 eV": 20, "1.25 eV": 18, "1.5 eV": 17, "2 eV": 12, "3 eV": 12, "5 eV": 4.9}, "colour_CIELAB": {"L*": 72, "a*": -2, "b*": -3, "C*": 4}, "sunlight_absorbed_by_an_opaque_piece_percent": 48, "daylight_through_a_10_nm_film_percent": 30, "width_of_hyperbolic_range_eV": 0.0, "absorption_of_a_small_sphere_in_water_um2_per_um3": {"400 to 700 nm": 15, "700 to 1350 nm": 7.8}, "mean_interband_ε2_from_800_to_2500_nm": 17}, "structure": {"cell": {"a": 4.241, "b": 5.988, "c": 12.728}, "sites": [["Rh", "4g", 0, 0.2499, 0], ["Rh", "8l", 0, 0.25, 0.3335], ["Ga", "2b", 0, 0.5, 0.5], ["Ga", "4i", 0, 0, 0.1671], ["Ga", "4j", 0.5, 0, 0.3353], ["Al", "2c", 0.5, 0.5, 0]], "relaxed_in": "r²SCAN", "starting_structure": "a calculated one from the Alexandria database"}, "ground_state": {"method": "r²SCAN", "program": "dft", "energy_above_hull_meV_per_atom": 1, "magnetic_order": "none"}, "notes_on_the_results": {"notes": ["The free electrons' plasma energy is 5.01 eV (5.1 along a, 5.0 along b and 5.0 along c). The mean ε₁ first rises through zero at 1.42 eV, but with an ε₂ of 18 that is too damped to count as a plasmon. The lowest zero that is sharp, or has little loss, is the plasmon at 19.44 eV.", "Up to 8 eV, the mean ε₂ of the transitions between bands has local peaks of 20 at 1.0 eV, 16 at 2.5 eV and 12 at 6.3 eV. It is already over 1 at 0.3 eV, the lowest energy that is looked at, so no onset is given. A clear window, in which it stays under 1 just above the plasmon, is looked for only where the plasmon lies under 5 eV.", "Between 0.5 and 5 eV, a small sphere of it in water absorbs with its most prominent peak at 4.40 eV, where its cross-section for each volume is 56 μm² per μm³ and ε is 0.21 + 6.2i. The sphere's plasmon needs ε₁ near −3.5 and a small ε₂.", "From 1.39 eV to 1.65 eV, ε₁ is negative for one polarisation and positive for another. But to count as hyperbolic it has to be larger in size than ε₂ in both, and no such range is 0.05 eV wide. Within that stretch it comes nearest at 1.60 eV, where ε is −0.25 + 16i along a, 0.42 + 17i along b and −0.13 + 16i along c."]}, "run_times": {"this_property": ["r²SCAN single point with independent-particle optics (12 atoms, 432 k-points, 168 bands, k·p interpolation between the k-points): 5.8 min on 4 vCPUs (AMD EPYC)."]}}